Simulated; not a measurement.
{"formula": "Y2MnCuC", "space_group": "P4/mmm", "property": "magnetic ordering temperature, exchange couplings and magnons", "method": {"name": "r²SCAN linear response, with a classical Monte Carlo", "program": "The DFT code and UppASD 6.0.2"}, "notes": ["The spins are turned slightly, with all the electrons free to relax, and the energy is mapped on E = −Σ J e·e over pairs of unit vectors, so a positive J favours parallel spins.", "The Curie–Weiss temperature is much rougher than an ordering temperature, and can have the wrong sign where couplings compete.", "A coupling's neighbours are the number of such pairs that an atom of its first site has, on average.", "The remaining notes are on the crystal's structure and ground state.", "r²SCAN can give a metal moments that are too large, or that the real one lacks, and can choose the wrong order."], "caution": "Some of these results are doubtful; see the notes after them.", "values": {"neel_temperature_K": 890, "mean_field_temperature_K": 1320, "curie_weiss_temperature_K": 461, "model_keeps_the_order": true, "magnon_bandwidth_meV": 407, "fastest_magnon_speed_km_per_s": 71, "mean_spins_with_what_they_induce_μB": {"Mn": 2.32}, "chief_couplings": [{"pair": "Mn–Mn", "distance_Å": 3.87, "neighbours": 2, "spins": "opposed", "J_meV": -104.0}, {"pair": "Mn–Mn", "distance_Å": 4.91, "neighbours": 4, "spins": "parallel", "J_meV": 16.7}, {"pair": "Mn–Mn", "distance_Å": 6.95, "neighbours": 4, "spins": "parallel", "J_meV": 34.1}, {"pair": "Mn–Mn", "distance_Å": 7.74, "neighbours": 2, "spins": "parallel", "J_meV": 7.1}, {"pair": "Mn–Mn", "distance_Å": 7.95, "neighbours": 8, "spins": "opposed", "J_meV": 11.0}]}, "structure": {"cell": {"a": 4.913, "c": 3.872}, "sites": [["Y", "2e", 0, 0.5, 0.5], ["Mn", "1a", 0, 0, 0], ["Cu", "1c", 0.5, 0.5, 0], ["C", "1b", 0, 0, 0.5]], "relaxed_in": "r²SCAN", "starting_structure": "a calculated one from the Alexandria database"}, "ground_state": {"method": "r²SCAN", "program": "dft", "energy_above_hull_meV_per_atom": 16, "magnetic_order": "antiferromagnetic"}, "notes_on_the_results": {"notes": ["In this calculation it is a metal.", "All of one atom's couplings add up to: Mn +340 meV. In such a sum each counts as positive where it favours this order. The model fades them out between 12 and 24 Å, and each sum is of the faded ones, though the chief couplings are given whole. In the model, parallel spins lie 110 meV per spin above this order, with the structure held.", "In the model this order is stable against every small turn, so no spiral, canting or other order lies lower.", "The magnons are from linear spin-wave theory without anisotropy. The higher magnons would be broadened by the electrons' spin flips.", "The response is on a k-mesh of 500 points, with a smearing of 0.1 eV.", "A metal's distant couplings converge slowly. In our test on 142 metals of up to 16 atoms, by the force theorem, a k-mesh 1.5 times as fine, with the couplings faded out by 36 Å, changed the mean-field temperature by a median 1%. It changed those stiffnesses and magnon speeds that we would give as values by a median 3%, and one in ten by over 14%, and it reversed the order's stability against small turns in 9 of the metals."]}, "run_times": {"this_property": ["r²SCAN single point (10 atoms, 96 k-points, spin-polarised, light settings): 12 s on 4 vCPUs (AMD EPYC).", "r²SCAN single point with exchange couplings (10 atoms, 500 k-points, spin-polarised): 8.7 min on 8 vCPUs (Intel Xeon).", "UppASD, classical Heisenberg Monte Carlo temperature scan with the model's ground state and spin waves (2 spins and 616 couplings per cell, supercells of some thousands of spins): 8.1 min on 2 vCPUs (Intel Xeon).", "Together these used 87 vCPU-minutes."]}}